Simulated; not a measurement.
{"formula": "TlBa2YF8", "space_group": "I-4m2", "property": "orbital make-up of the electronic states", "method": {"name": "r²SCAN, with Löwdin's projections of the states", "program": "our DFT code", "known_error": "In our tests on 61 crystals, our DFT code and VASP agreed within 0.05 eV on a centre and 1 point on a share nine times in ten, but another choice of orbitals often changes a share by 10 to 60% of itself, and typically moves a centre by 0.1 eV, or by 0.3 for an early metal's d and 0.7 for a metal's p."}, "notes": ["Our DFT code projects the states on free atoms' orbitals, made orthogonal by Löwdin's method, and our own script averages over energy, so counts and shares are approximate.", "A shell's centre is the mean energy of the middle 80% of its filled states, over all its element's atoms, and its marks are the means around their 10% and 90% points. Its count includes its share of the bonds, so a formally empty shell has one too.", "What a shell has below the lowest energy that is counted, as in the 2s bands of N, O and F, is left out, so its count can be short.", "Energies are from the valence-band top, and states are counted down to −12 eV, or −17 for Tl 6s and Ba 5p. A shell may have gaps between its marks, so its centre is a mean and needn't be a level. Weight in a distant band can pull a mark far out, and the centre too.", "The shares of the highest filled and the lowest empty state are means over any states that are degenerate with them. Those within 0.3 eV can differ, since a flatter band nearby can outweigh that state.", "The rest of the states lies in shells that aren't named, such as most elements' outer s, or in no orbital, as between the atoms. Most metals' empty p shells aren't projected on, so their neighbours' counts and shares take in part of that weight.", "The empty d shell of Ba is projected on for the shares, and not for the counts.", "The d shells of Ba and Y are wide enough to take in part of the neighbours' states, so their weight in the filled states can be too high.", "These states are calculated without spin–orbit coupling, which would split Ba 5p and Tl 6p.", "The remaining notes are on the crystal's structure and ground state.", "The gap of a halide in r²SCAN is typically 25 to 35% too narrow, by our tests.", "With spin–orbit coupling a gap in r²SCAN is usually too narrow, so it needn't be nearer the real one than the gap without."], "structure": {"cell": {"a": 5.955, "c": 12.199}, "sites": [["Tl", "2a", 0, 0, 0], ["Ba", "2b", 0, 0, 0.5], ["Ba", "2c", 0, 0.5, 0.25], ["Y", "2d", 0, 0.5, 0.75], ["F", "16j", 0.2184, 0.2673, 0.6408]], "relaxed_in": "r²SCAN", "starting_structure": "a calculated one from the Alexandria database"}, "values": {"filled_shells": {"Tl 6s": {"electrons_per_atom": 1.9, "centre_eV": -1.86, "lower_mark_eV": -4.6, "upper_mark_eV": -0.1}, "Tl 6p": {"electrons_per_atom": 0.4, "centre_eV": -3.2, "lower_mark_eV": -5.4, "upper_mark_eV": -2.4}, "Ba 5p": {"electrons_per_atom": 5.9, "centre_eV": -10.18, "lower_mark_eV": -10.4, "upper_mark_eV": -8.8}, "Y 4d": {"electrons_per_atom": 0.9, "centre_eV": -3.61, "lower_mark_eV": -4.1, "upper_mark_eV": -3.0}, "F 2p": {"electrons_per_atom": 5.7, "centre_eV": -2.83, "lower_mark_eV": -3.8, "upper_mark_eV": -2.0}}, "shares_within_0.3_eV_of_the_valence_band_top_percent": {"Tl 6s": 53, "F 2p": 43, "Ba 5d": 1, "Y 4d": 1, "the rest": 3}, "shares_within_0.3_eV_of_the_conduction_band_bottom_percent": {"Tl 6p": 37, "Ba 5d": 34, "F 2p": 8, "Y 4d": 4, "the rest": 17}, "shares_of_the_highest_filled_state_percent": {"Tl 6s": 49, "F 2p": 47, "Ba 5d": 2, "the rest": 1}, "shares_of_the_lowest_empty_state_percent": {"Tl 6p": 36, "Ba 5d": 34, "F 2p": 9, "Y 4d": 2, "the rest": 19}}, "ground_state": {"method": "r²SCAN", "program": "our DFT code", "energy_above_hull_meV_per_atom": 61, "magnetic_order": "none"}, "notes_on_the_results": {"notes": ["The highest energy at which Ba 5p holds most of the states is −9.99 eV, and the next band begins 1.15 eV above that."]}, "run_times": {"this_property": ["Our DFT code, r²SCAN single point with density of states, 2 runs (12 atoms, 5×5×5 k-mesh, 11×11×11 k-mesh for the density of states): 21 to 31 s each on 16 vCPUs (Intel Xeon).", "Of these, the runs added for the analysis of the shells (methods run: r²SCAN) used 8.3 vCPU-minutes.", "Of these, the runs added for the analysis of the band edges (methods run: r²SCAN) used 5.6 vCPU-minutes.", "A calculation may also rest on runs that weren't added for it."]}}